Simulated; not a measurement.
{"material": "Ni(001) on HfO₂(001) (tetragonal zirconia structure)", "family": "metal films on oxides and halides", "design": {"metal": "Ni(001)", "substrate": "t-HfO2(001)"}, "interface": "Ni(001) on HfO₂(001) (tetragonal zirconia structure)", "metal_structure": "fcc", "model": "A clean film on a clean face, at 0 K. It is strained to a common cell with at least six of its atoms to a layer, and never to a smaller one or a multiple of that, even where the two lattices match, so it usually meets the face at many different sites. The work of adhesion is the work to part them, or twice the metal's surface energy if that is less. The contact angle follows from it by the Young–Dupré equation.", "method": "r²SCAN+rVV10 with PAW at 450 eV, in the DFT code. The learned potential PET-MAD searched for the face's reconstruction and the film's placing, and DFT relaxed the lowest that it found, with the ceramic's lower half held and the film's outer layers rigid. There is no dipole correction. Each material's crystal and surface energy, and an insulator's band edges, were calculated once beforehand, and aren't among this design's timed runs.", "check_against_measurements": {"summary": "The work of adhesion was compared with published wetting, mostly read at second hand (Harding 1970, Ogino 1973, Li 1992, Gladkikh 2015, and others). Nearly all is of liquid drops, whose works were divided by 0.78, the median ratio of the liquids' measured tensions to the calculated surface energies. On 46 pairs, changes were 0.73 J/m² off, against 0.84 for predicting none, but changes of substrate alone were no better than predicting none, and Fe, Co and Ni on silica came out about 1 J/m² too low. So the least change is supported only for a change of metal. A single contact angle, fitted to all pairs, does better, at 0.60. Pairs that reacted in the laboratory were left out, though some are allowed here, such as Ti on MgO. The angle was not scored, and the height and the barrier are unchecked. Three pairs that were found later, on Y₂O₃ and BaTiO₃, were missed by 0.4 to 0.6 J/m², and leave those figures nearly as they are. Only 16 of the listed crystals were compared, so the rest are unchecked, as are films of Sb, Bi and compounds.", "properties": {"work of adhesion": {"bar": "missed, with an error in a change of 0.73 J/m² where at most 0.45 was allowed, and 73% of signs right where 80% were needed", "least_change_taken_as_resolved": "0.8 J/m²"}}, "failed": {"a work of adhesion's change between two substrates": "an error in a change of 0.68 J/m², against a bar of 0.45 and 0.60 for predicting no change"}}, "known_limit": "The work to part is the strained film's, while the metal's surface energy is the unstrained one. The contact angle, the cap on the work of adhesion and any interface energy therefore mix the two, and may be biased where the strain changes the film's area by over 5%, as it does in this cell. The size of that bias wasn't calculated.", "warnings": ["The pair was screened for reactions by a potential with no spin, which can miss this metal's."], "work_of_adhesion_J_per_m2": 1.6, "work_to_part_J_per_m2": 1.6, "work_to_part_before_sides_relax_J_per_m2": 1.89, "work_to_part_by_PET_MAD_J_per_m2": 1.21, "given_back_as_sides_relax_J_per_m2": {"film": 0.08, "ceramic": 0.21}, "contact_angle_degrees": 117, "metal_surface_energy_J_per_m2": 2.91, "ceramic_surface_energy_mean_of_both_faces_J_per_m2": 1.74, "first_layer_above_highest_ceramic_atom_angstrom": 1.61, "first_layer_to_nearest_ceramic_atom": {"Ni–O": {"least_angstrom": 1.88, "mean_angstrom": 2.2, "film_atoms": 9, "film_atoms_near_the_least": 7, "near_means_within_angstrom": 0.35}, "Ni–Hf": {"least_angstrom": 2.68, "mean_angstrom": 3.01, "film_atoms": 9, "film_atoms_near_the_least": 4, "near_means_within_angstrom": 0.35}}, "in_the_top_angstrom_of_a_cell_of_the_bare_face": "1 O and 1 Hf", "area_angstrom2": 50.9, "film_principal_strains": [-0.0294, -0.0294], "angle_as_laid_between_film_shortest_in_plane_bond_and_face_shortest_repeat_degrees": 0.0, "k_mesh": [4, 4, 1], "electron_barrier_with_HSE06_edges_eV": 1.86, "ceramic_HSE06_gap_on_its_mesh_eV": 6.36, "barrier_range_over_the_middle_atoms_eV": 0.43, "barrier_definition": "The bulk's HSE06 conduction edge, lined up on the electrostatic potential at the slab's middle atoms, less the slab's r²SCAN+rVV10 Fermi level. The range is the span of those atoms' line-ups. That span is between single sites of a thin, relaxed slab, and isn't the mean's error. In 173 test designs the innermost atoms alone moved the mean by at most about 0.25 eV.", "bulk_HSE06_and_r2SCAN_edges_seconds_on_16_CPUs": 11, "structure_relaxed_by_PET_MAD": {"cell_angstrom": [[7.137, 0.0, 0.0], [0.0, 7.137, 0.0], [0.0, 0.0, 27.808]], "elements": ["O", "O", "O", "O", "Hf", "Hf", "Hf", "Hf", "O", "O", "O", "O", "O", "O", "O", "O", "Hf", "Hf", "Hf", "Hf", "O", "O", "O", "O", "O", "O", "O", "O", "Hf", "Hf", "Hf", "Hf", "O", "O", "O", "O", "O", "O", "O", "O", "Hf", "Hf", "Hf", "Hf", "O", "O", "O", "O", "Ni", "Ni", "Ni", "Ni", "Ni", "Ni", "Ni", "Ni", "Ni", "Ni", "Ni", "Ni", "Ni", "Ni", "Ni", "Ni", "Ni", "Ni", "Ni", "Ni", "Ni", "Ni", "Ni", "Ni", "Ni", "Ni", "Ni", "Ni", "Ni", "Ni", "Ni", "Ni", "Ni", "Ni", "Ni", "Ni"], "positions_angstrom": [[1.724, 0.003, 5.5], [1.724, 3.571, 5.5], [5.293, 0.003, 5.5], [5.293, 3.571, 5.5], [7.075, 0.002, 6.44], [7.075, 3.571, 6.44], [3.506, 0.002, 6.44], [3.506, 3.571, 6.44], [7.078, 1.786, 7.374], [7.078, 5.355, 7.374], [3.509, 1.786, 7.374], [3.509, 5.355, 7.374], [1.741, 0.002, 8.092], [1.741, 3.57, 8.092], [5.309, 0.002, 8.092], [5.309, 3.57, 8.092], [1.788, 1.786, 9.068], [1.788, 5.355, 9.068], [5.357, 1.786, 9.068], [5.357, 5.355, 9.068], [0.0, 1.784, 10.091], [0.0, 5.353, 10.091], [3.569, 1.784, 10.091], [3.569, 5.353, 10.091], [1.812, 0.028, 10.745], [1.812, 3.534, 10.744], [5.356, -0.022, 10.713], [5.356, 3.586, 10.714], [-0.003, -0.019, 11.65], [-0.002, 3.57, 11.652], [3.577, 0.007, 11.703], [3.576, 3.544, 11.701], [7.185, 1.775, 12.646], [7.582, 5.345, 12.58], [3.931, 1.777, 12.685], [3.647, 5.344, 12.74], [2.075, 0.114, 13.534], [2.07, 3.438, 13.534], [5.601, -0.111, 13.377], [5.606, 3.662, 13.38], [2.096, 1.777, 14.652], [1.838, 5.345, 14.222], [5.637, 1.775, 14.137], [5.303, 5.344, 14.419], [7.265, 1.774, 15.358], [7.188, 5.353, 15.111], [4.046, 1.78, 15.402], [3.519, 5.341, 15.409], [9.296, 10.098, 17.133], [9.296, 7.73, 17.133], [9.395, 12.482, 16.986], [6.949, 10.102, 16.93], [6.947, 7.723, 16.933], [7.03, 12.482, 16.944], [11.653, 10.107, 16.94], [11.651, 7.724, 16.939], [11.781, 12.484, 16.985], [10.541, 11.295, 18.798], [10.519, 8.915, 18.816], [10.541, 6.536, 18.797], [8.137, 11.31, 18.778], [8.102, 8.915, 18.815], [8.136, 6.52, 18.778], [5.773, 11.278, 18.712], [5.742, 8.914, 18.756], [5.772, 6.55, 18.712], [9.329, 10.104, 20.574], [9.329, 7.725, 20.574], [9.329, 12.483, 20.574], [6.95, 10.104, 20.574], [6.95, 7.725, 20.574], [6.95, 12.483, 20.574], [11.708, 10.104, 20.574], [11.708, 7.725, 20.574], [11.708, 12.483, 20.574], [10.519, 11.294, 22.308], [10.519, 8.915, 22.308], [10.519, 6.536, 22.308], [8.14, 11.294, 22.308], [8.14, 8.915, 22.308], [8.14, 6.536, 22.308], [5.761, 11.294, 22.308], [5.761, 8.915, 22.308], [5.761, 6.536, 22.308]]}, "structure_relaxed_by_DFT": {"cell_angstrom": [[7.137, 0.0, 0.0], [0.0, 7.137, 0.0], [0.0, 0.0, 27.808]], "elements": ["O", "O", "O", "O", "Hf", "Hf", "Hf", "Hf", "O", "O", "O", "O", "O", "O", "O", "O", "Hf", "Hf", "Hf", "Hf", "O", "O", "O", "O", "O", "O", "O", "O", "Hf", "Hf", "Hf", "Hf", "O", "O", "O", "O", "O", "O", "O", "O", "Hf", "Hf", "Hf", "Hf", "O", "O", "O", "O", "Ni", "Ni", "Ni", "Ni", "Ni", "Ni", "Ni", "Ni", "Ni", "Ni", "Ni", "Ni", "Ni", "Ni", "Ni", "Ni", "Ni", "Ni", "Ni", "Ni", "Ni", "Ni", "Ni", "Ni", "Ni", "Ni", "Ni", "Ni", "Ni", "Ni", "Ni", "Ni", "Ni", "Ni", "Ni", "Ni"], "positions_angstrom": [[1.724, 0.003, 5.5], [1.724, 3.571, 5.5], [5.293, 0.003, 5.5], [5.293, 3.571, 5.5], [7.075, 0.002, 6.44], [7.075, 3.571, 6.44], [3.506, 0.002, 6.44], [3.506, 3.571, 6.44], [7.078, 1.786, 7.374], [7.078, 5.355, 7.374], [3.509, 1.786, 7.374], [3.509, 5.355, 7.374], [1.741, 0.002, 8.092], [1.741, 3.57, 8.092], [5.309, 0.002, 8.092], [5.309, 3.57, 8.092], [1.788, 1.786, 9.068], [1.788, 5.355, 9.068], [5.357, 1.786, 9.068], [5.357, 5.355, 9.068], [0.0, 1.784, 10.091], [0.0, 5.353, 10.091], [3.569, 1.784, 10.091], [3.569, 5.353, 10.091], [1.813, 0.032, 10.719], [1.811, 3.532, 10.718], [5.357, -0.023, 10.695], [5.358, 3.588, 10.698], [-0.001, -0.016, 11.665], [0.0, 3.572, 11.669], [3.574, 0.009, 11.721], [3.572, 3.547, 11.717], [7.173, 1.776, 12.622], [7.565, 5.348, 12.55], [3.885, 1.781, 12.675], [3.643, 5.344, 12.715], [2.044, 0.104, 13.49], [2.034, 3.451, 13.488], [5.563, -0.1, 13.345], [5.573, 3.655, 13.351], [2.101, 1.778, 14.615], [1.816, 5.347, 14.233], [5.637, 1.776, 14.144], [5.274, 5.346, 14.39], [7.279, 1.776, 15.288], [7.151, 5.364, 15.042], [4.034, 1.783, 15.349], [3.509, 5.344, 15.364], [9.316, 10.103, 17.125], [9.316, 7.73, 17.125], [9.371, 12.485, 16.998], [6.97, 10.126, 16.902], [6.969, 7.703, 16.903], [7.005, 12.481, 16.912], [11.687, 10.126, 16.925], [11.686, 7.709, 16.924], [11.787, 12.486, 16.995], [10.55, 11.295, 18.781], [10.536, 8.916, 18.772], [10.55, 6.538, 18.781], [8.144, 11.308, 18.766], [8.116, 8.916, 18.776], [8.144, 6.523, 18.765], [5.78, 11.276, 18.714], [5.763, 8.916, 18.73], [5.779, 6.556, 18.714], [9.34, 10.106, 20.565], [9.34, 7.726, 20.565], [9.34, 12.484, 20.565], [6.961, 10.106, 20.565], [6.961, 7.726, 20.565], [6.961, 12.484, 20.565], [11.719, 10.106, 20.565], [11.719, 7.726, 20.565], [11.719, 12.484, 20.565], [10.53, 11.295, 22.298], [10.53, 8.916, 22.298], [10.53, 6.537, 22.298], [8.151, 11.295, 22.298], [8.151, 8.916, 22.298], [8.151, 6.537, 22.298], [5.772, 11.295, 22.298], [5.772, 8.916, 22.298], [5.772, 6.537, 22.298]]}, "run_times": ["search of a film's placings with PET-MAD (84 atoms): 71 s on 16 vCPUs (Intel Xeon).", "r²SCAN+rVV10 relaxation of a slab, 5 runs (36 to 84 atoms): 43 to 719 s each on 16 vCPUs (AMD EPYC, Intel Xeon).", "r²SCAN+rVV10 levels of a slab (84 atoms): 181 s on 16 vCPUs (AMD EPYC)."]}